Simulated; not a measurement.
{"formula": "Mn2AlO4", "space_group": "Pnma", "property": "relaxed structure and formation energy", "method": {"name": "r²SCAN+U (U = 1.7 eV on Mn)", "program": "dft", "known_error": "On oxides and halides with a U in our tests, it missed measured formation enthalpies by 0.03 eV per atom and volumes by 1% on average. Its competing phases and elements may have used any of our builds. Put on one zero, their energies agreed within 0.13 meV per atom in nine of ten, but about one magnetic run in fifty ended in another state."}, "notes": ["A learned potential took the relaxation's first steps, and DFT finished it. No distortion of lower symmetry was looked for, except any that an order of spins or orbitals brings, so the crystal may be unstable against one.", "The hull is built from a list of measured and predicted phases of these elements, in the same method. Most of those were relaxed by a learned potential and then loosely by DFT, which in a few left the potential's cell as it was.", "The energies of the metals with a U, and of O₂, F₂ and Cl₂, each have a shift that is fitted to measured formation enthalpies.", "A label such as Mn1 counts that element's sites, in the structure's order.", "The formation energy is relative to Mn's fitted energy, fcc Al and O₂'s fitted energy.", "In our tests on oxides, the gap in r²SCAN with a U missed measured ones by 0.5 eV on average, and was about as often too wide as too narrow.", "r²SCAN+U can choose the wrong magnetic order, or give one to a crystal that really has none."], "caution": "Some of these results are doubtful; see the notes after them.", "structure": {"cell": {"a": 10.249, "b": 6.226, "c": 4.915}, "sites": [["Mn", "4a", 0, 0, 0], ["Mn", "4c", 0.2213, 0.25, 0.4653], ["Al", "4c", 0.4106, 0.25, 0.9195], ["O", "4c", 0.0651, 0.25, 0.7572], ["O", "4c", 0.407, 0.25, 0.268], ["O", "8d", 0.1491, 0.5204, 0.2448]], "relaxed_in": "r²SCAN+U (U = 1.7 eV on Mn)", "before_relaxation": {"source": "a calculated one from the Materials Project", "space_group": "Pnma", "cell": {"a": 10.42, "b": 6.294, "c": 4.967}, "sites": [["Mn", "4a", 0, 0, 0], ["Mn", "4c", 0.2222, 0.25, 0.4695], ["Al", "4c", 0.4112, 0.25, 0.9214], ["O", "4c", 0.0644, 0.25, 0.756], ["O", "4c", 0.4065, 0.25, 0.2692], ["O", "8d", 0.1488, 0.5206, 0.2479]]}}, "values": {"formation_energy_eV_per_atom": -2.448, "energy_above_hull_meV_per_atom": 95, "band_gap_eV": 0.66, "gap_is_direct": false, "least_direct_gap_eV": 0.76, "density_g_per_cm3": 4.25, "volume_Å3_per_atom": 11.2, "magnetic_order": "antiferromagnetic", "kind_of_order_is_decided_in_this_method": true, "net_moment_μB_per_formula_unit": 0.0, "dimensions_of_bonding": 3, "is_polar": false, "nearest_neighbours_Å": {"Al–O": 1.71, "Mn–O": 1.95}, "neighbours": {"Mn1": "6 O (2 at 1.95, 2 at 2.07 and 2 at 2.15 Å) [MnO₆ octahedron, uneven bonds, angles 81 to 99°]", "Mn2": "6 O at 2.13 to 2.39 Å [MnO₆ octahedron, uneven bonds, angles 74 to 104°]", "Al": "4 O (1 at 1.71, 2 at 1.78 and 1 at 1.81 Å) [AlO₄, with angles of 94, 107, 118 and 120°]", "O1": "1 Al at 1.81 Å and 3 Mn (2 at 2.07 and 1 at 2.15 Å)", "O2": "1 Al at 1.71 Å and 3 Mn (1 at 2.14 and 2 at 2.15 Å)", "O3": "1 Al at 1.78 Å and 3 Mn (1 at 1.95, 1 at 2.13 and 1 at 2.39 Å)"}, "shortest_distances_of_other_pairs_Å": {"Mn–Al": 2.74, "Mn–Mn": 3.11, "Al–Al": 3.7}, "lowest_mixture_of_other_formulas": [{"formula": "Mn3O4", "space_group": "I4_1/amd", "share_of_atoms": 0.5, "formation_energy_eV_per_atom": -2.061}, {"formula": "MnAl2O4", "space_group": "Fd-3m", "share_of_atoms": 0.5, "formation_energy_eV_per_atom": -3.024, "structure_is_from": "the Materials Project"}], "energy_above_that_mixture_meV_per_atom": 95}, "notes_on_the_results": {"notes": ["Through its 6 O, Mn1 shares edges with 4 Mn and 2 Al, and corners with 4 Mn (Mn–O–Mn 122 to 129°) and 2 Al. Through its 6 O, Mn2 shares edges with 2 Mn and 1 Al, and corners with 8 Mn (Mn–O–Mn 122 to 129°) and 4 Al. Through its 4 O, Al shares edges with 3 Mn, and corners with 6 Mn.", "Another structure of this formula, one built by analogy in space group Imma, lies 74 meV per atom below the crystal. That structure has a formation energy of −2.522 eV per atom and 10.6 Å³ per atom, and is listed with 14 atoms in its primitive cell. On its own mesh of k-points, that structure's gap is 0.9 eV in r²SCAN+U (a full calculation may find another magnetic order, and a gap that differs by about 1 eV).", "Occupations of the d shells' natural orbitals, out of 1 for each spin, with U = 1.7 eV on Mn: Mn1, majority 1.00 × 2, 0.99 × 2, 0.53 and minority 0.22, 0.15, 0.06 × 2, 0.04; Mn2, majority 1.00 × 2, 0.99 × 2, 0.96 and minority 0.09, 0.08, 0.03 × 2, 0.02.", "The electrons with a U may settle in several states, and this is the lowest that a search found in this cell.", "The band gap is indirect, from a point near k = (0.5, 0.37, 0.5) to the zone-boundary point k = (0.5, 0, 0.5). The least direct gap lies at a point near k = (0.06, 0.08, 0.5). Here k is in the reciprocal axes of the conventional cell."]}, "run_times": {"relaxation_and_ground_state": ["The learned potential PET-OMat, first guess at the structure, which DFT may not use (28 atoms): 9 s on 4 vCPUs (Intel Xeon).", "r²SCAN+U single point, 10 runs (28 atoms, spin-polarised): from 16 s (16 k-points, light settings) to 44 s (40 k-points, light settings) on 4 vCPUs (AMD EPYC), summing to 4.7 min.", "r²SCAN+U single point, 41 runs (spin-polarised): from 7 s (28 atoms, 40 k-points, light settings) to 37 s (28 atoms, 120 k-points) on 16 vCPUs, summing to 12 min.", "r²SCAN+U search for the lowest filling of the orbitals, 2 runs (28 atoms, 8 k-points, spin-polarised, light settings): 18 to 59 s each on 4 vCPUs (AMD EPYC).", "r²SCAN+U relaxation, 8 runs (28 atoms, spin-polarised): from 18 s (72 k-points, 7 steps) to 52 s (72 k-points, 6 steps) on 16 vCPUs (AMD EPYC), summing to 4.9 min.", "r²SCAN+U single point with band energies, 5 runs (28 atoms, 120 k-points, spin-polarised): from 24 s (bands at 17 k-points) to 54 s (bands at 150 k-points) on 16 vCPUs (AMD EPYC), summing to 2.8 min.", "Together these used 5.6 vCPU-hours."]}}